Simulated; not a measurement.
{"molecule": "TaMe", "what": "The cross section and rate for the ionisation of methyltantalum by electrons, with its polarisability, in the gas", "formula": "CH3Ta", "ligands": {"Me": "methyl"}, "about": "Each species is calculated as one molecule in vacuum, in its lowest form found. Molecules are chosen to fill series, and some have never been made.", "series": ["The ions of MMe, in the gas", "The ions of TaX, in the gas", "The ions of TaMeₙ, in the gas", "The ions of TaMeClₙ, in the gas"], "method": {"structure": "The lowest form found of the neutral, a triplet, from starts that the learned potential OrbMol-v2 proposed. It was relaxed in ωB97X-D3(BJ), in PySCF.", "cross_section": "The binary-encounter-Bethe (BEB) model of Kim and Rudd (Phys. Rev. A 50, 3954), a formula with no fitted constant, on the binding and kinetic energies of Hartree–Fock orbitals from PySCF 2.15.1. Those are in def2-TZVP. The level with the largest share (82%) of the orbital that ωB97X-D3(BJ)'s ion lacks is moved to ωB97M-V's vertical ionisation energy, as is any that lies above that, and the others keep Hartree–Fock's energies, which are often too deep. The rates depend strongly on those levels, so they're rougher than the peak. It's the total over all the ions that a collision gives, but leaves out excitation followed by autoionisation. Orbitals of like energies are listed together. Atoms beyond Ne have that basis uncontracted, and SBKJC core potentials, after Huo and Kim (Chem. Phys. Lett. 319, 576). Ionisation from those cores is left out.", "on_G₀W₀'s_levels": "The same sum, on ωB97X-D3(BJ)'s orbitals in that basis, with their binding energies from PySCF's G₀W₀ (density-fitted, by analytic continuation), and with no level moved. Each estimates a band of the photoelectron spectrum, without spin–orbit coupling, though beyond about 20 eV a real band often breaks up into satellites. Levels that DFT puts deeper than 40 eV only keep DFT's energies, and are marked so. A level's make-up is Löwdin's, in the free atoms' orbitals. Each spin has levels of its own, which only roughly stand for the ion's multiplets.", "dipole_and_polarisability": "ωB97M-V without its VV10 term, in PySCF, with all electrons in x2c-TZVPPall and diffuse functions. The polarisability is the electronic part alone, from the dipole in small static fields."}, "checks_against_measurements": ["On 1 measured peak cross section of a transition metal's compound, BEB on Hartree–Fock's levels is off by 0.30 Å² (2.0%), but that is too few to judge. BEB on G₀W₀'s levels is off by 9.7%.", "The rates, and the cross sections away from the peak, aren't checked.", "On 23 measured first photoelectron bands of transition metals' compounds (mostly closed shells), G₀W₀ is off by a mean of 0.25 eV (2.6%) and at most 0.7 eV, which passes the limit of 5% that was set beforehand. Their deeper levels aren't checked.", "On 16 measured polarisabilities (of hydrides, halides, three metallocenes and OsO4), ωB97M-V is off by a mean of 0.31 Å³ (3.6%), which passes the limit of 6% that was set beforehand, as do its trends. It had no case like this one, so this counts as unchecked."], "vertical_ionisation_energy_eV": {"ωB97M-V": 7.02, "PBE0-D3(BJ)": 6.71, "r²SCAN-D4": 6.61, "B2GP-PLYP-D3(BJ)": 6.89, "CCSD(T)": 7.0}, "Hartree–Fock_orbitals_[binding_eV,kinetic_eV,electrons]": [[5.9, 10.1, 1, "moved to the ionisation energy"], [8.3, 19.9, 1], [9.0, 39.6, 2], [11.4, 32.7, 1], [11.7, 31.3, 1], [15.0, 24.9, 4], [25.0, 33.5, 2], [46.7, 47.5, 2], [48.0, 46.5, 1], [50.4, 45.9, 3], [86.5, 36.2, 1], [88.7, 35.5, 1], [304.6, 435.9, 2]], "BEB_cross_section_Å²": {"8 eV": 0.284, "10 eV": 1.21, "12 eV": 2.23, "15 eV": 3.66, "20 eV": 5.77, "30 eV": 8.02, "50 eV": 9.22, "70 eV": 9.17, "100 eV": 8.54, "200 eV": 6.45, "500 eV": 3.67, "1000 eV": 2.2}, "its_peak": {"eV": 58, "Å²": 9.28}, "BEB_rate_coefficient_for_Maxwellian_electrons_m³_per_s": {"kT = 2 eV": {"value": 1.3e-15, "with_the_methods'_highest_and_lowest_ionisation_energies": [1.3e-15, 1.6e-15]}, "kT = 3 eV": {"value": 6.2e-15, "with_the_methods'_highest_and_lowest_ionisation_energies": [6.2e-15, 7.1e-15]}, "kT = 5 eV": {"value": 2.6e-14, "with_the_methods'_highest_and_lowest_ionisation_energies": [2.6e-14, 2.8e-14]}, "kT = 10 eV": {"value": 9.3e-14, "with_the_methods'_highest_and_lowest_ionisation_energies": [9.3e-14, 9.8e-14]}}, "on_G₀W₀'s_levels": {"G₀W₀_levels_[binding_eV,kinetic_eV,electrons,make-up]": [[6.5, 15.6, 1, "77% Ta 6s"], [7.2, 38.4, 2, "96% Ta 5d"], [7.6, 18.6, 1, "71% Ta 6s, 26% Ta 5d"], [10.7, 31.9, 2, "64% C 2p"], [14.1, 25.5, 4, "57% C 2p, 36% H 1s"], [21.8, 34.2, 2, "51% C 2s, 40% H 1s"], [43.7, 46.9, 3, "99% Ta 5p", "DFT's"], [45.0, 46.4, 3, "99% Ta 5p", "DFT's"], [78.8, 36.5, 2, "99% Ta 5s", "DFT's"], [278.8, 435.5, 2, "99% C 1s", "DFT's"]], "BEB_cross_section_Å²": {"8 eV": 0.708, "10 eV": 2.1, "12 eV": 3.41, "15 eV": 5.14, "20 eV": 7.49, "30 eV": 9.94, "50 eV": 11.1, "70 eV": 10.9, "100 eV": 10.1, "200 eV": 7.51, "500 eV": 4.23, "1000 eV": 2.52}, "its_peak": {"eV": 54, "Å²": 11.1}, "BEB_rate_coefficient_for_Maxwellian_electrons_m³_per_s": {"kT = 2 eV": 2.2e-15, "kT = 3 eV": 9.5e-15, "kT = 5 eV": 3.6e-14, "kT = 10 eV": 1.2e-13}, "agreement": "Its first level, at 6.50 eV, is 5% below ωB97M-V's vertical ionisation energy without its spin–orbit shift. Its peak is 20% above that on Hartree–Fock's levels, and its rate at kT = 3 eV is 54% above theirs."}, "in_ωB97M-V": {"dipole_moment_D": 0.37, "mean_polarisability_Å³": 14.0}, "atoms_in_ωB97X-D3(BJ)_Å": "Ta 0.000 0.000 0.000; C 0.358 0.763 -1.916; H -0.482 1.400 -2.227; H 1.281 1.360 -1.914; H 0.467 -0.064 -2.633", "run_times": ["ωB97X-D3(BJ) relaxations of a neutral species, with its vibrations, and its single points in four functionals and with spin–orbit coupling, and its ions at that structure, its Hartree–Fock orbitals and its dipole in small fields, in PySCF (5 atoms): 1,003 s on 4 vCPUs (AMD EPYC).", "ωB97X-D3(BJ) single points of a neutral and its cation, with the neutral's Hartree–Fock orbitals and G0W0 levels, in PySCF (5 atoms): 17 s on 4 vCPUs (Intel Xeon)."]}